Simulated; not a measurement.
{"formula": "Tl2SrFeCl6", "space_group": "P2_1/c", "property": "Mössbauer parameters", "of": {"nucleus": "57Fe"}, "method": {"name": "r²SCAN+rVV10", "program": "dft", "known_error": ""}, "notes": ["The parameters are for atoms at rest. Velocities are for the γ ray of 14.41 keV. They are calculated without the U, on the structure and in the magnetic order that r²SCAN+U+rVV10 gave. The splitting has the sign of eQVzz, for the excited level's tabulated quadrupole moment Q of +160 mb (Stone, IAEA, INDC(NDS)-0833, 2021).", "The isomer shift is against α-iron, at room temperature, from the density at the nucleus by a straight line that is fitted to the measured shifts of 37 sites. It puts iron(III) oxides about 0.1 mm/s too high, and high-spin iron(II) salts as much too low. A negative field opposes the moment. The field isn't given as a value for a crystal with a gap, or with O, S, F, Cl or Br, since in high-spin iron(III) salts the functional gives only about 55% of the measured one, and in high-spin iron(II) salts the orbital and dipolar parts, which are left out, can cancel most of it.", "Spin–orbit coupling is left out, which can move the gradients at and beside Tl. In our tests it moved some heavy elements' by next to nothing, and Bi's in Bi₂Se₃ by over half.", "The gradients are those of the magnetic state, whose order, uneven filling of the orbitals or slight distortion can give a site a gradient or an asymmetry that the structure's symmetry forbids.", "The remaining notes are on the crystal's structure and ground state.", "In our tests on five chlorides and bromides, the gap in r²SCAN with a U was up to 1.5 eV too narrow.", "r²SCAN+U+rVV10 can choose the wrong magnetic order, or give one to a crystal that really has none."], "caution": "The crystal's structure or ground state is in some doubt; see the notes after the results.", "structure": {"cell": {"a": 7.06, "b": 7.478, "c": 12.612, "beta": 124.29}, "sites": [["Tl", "4e", 0.2691, 0.0681, 0.749], ["Sr", "2a", 0, 0, 0], ["Fe", "2d", 0.5, 0, 0.5], ["Cl", "4e", 0.1824, 0.0151, 0.2661], ["Cl", "4e", 0.2452, 0.678, 0.0383], ["Cl", "4e", 0.3685, 0.2167, 0.0395]], "relaxed_in": "r²SCAN+U+rVV10 (U = 2.5 eV on Fe)", "starting_structure": "a calculated one from the Alexandria database"}, "values": {"sites": {"Fe": {"isomer_shift_mm_per_s": 1.06, "quadrupole_splitting_mm_per_s": 3.21, "Vzz_1e21_V_per_m2": 19.3, "asymmetry": 0.05, "Vzz_axis": "at 28° to its shortest bond (to Cl)", "contact_hyperfine_field_T": null, "spin_moment_in_atomic_sphere_μB": 3.56}}}, "ground_state": {"method": "r²SCAN+U+rVV10", "program": "dft", "energy_above_hull_meV_per_atom": 45, "magnetic_order": "antiferromagnetic", "kind_of_order_is_decided_in_this_method": false}, "notes_on_the_results": {"notes": ["At Fe the calculation gives a contact hyperfine field of −22.6 T.", "By Löwdin's projections, Fe's d orbitals hold 6.31 electrons, and dxy + dx²−y² − (dxz + dyz)/2 − dz² is +0.89, with z along the axis of Vzz. These counts move charge from anions to cations, so they compare only between sites with like neighbours, and to about 0.03 electron. A positive imbalance makes Vzz more positive, but uneven p orbitals, which aren't counted, often outweigh it.", "The remaining notes are on the crystal's structure and ground state.", "The magnetic order is undecided, since the lowest states are too close to rank with confidence. The spins lie 7.1 Å or more apart and hardly couple, so they would be paramagnetic at all but the lowest temperatures.", "The gap depends on the order: in r²SCAN+U+rVV10 and on the same k-points, another state, with a net moment of 4.0 μB per formula unit, has a gap that is 0.11 eV narrower.", "The electrons with a U may settle in several states, and this is the lowest that a search found in this cell."]}, "run_times": {"this_property": ["r²SCAN+rVV10 single point, 3 runs (40 atoms, spin-polarised): from 81 s (12 k-points) to 4.9 min (36 k-points) on 16 vCPUs, summing to 9.2 min.", "r²SCAN+rVV10 single point with electric field gradients (40 atoms, 36 k-points, spin-polarised): 1.8 min on 16 vCPUs (AMD EPYC).", "Together these used 3.0 vCPU-hours."]}}